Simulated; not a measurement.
{"formula": "K4NpPu3O12", "space_group": "C2/m", "property": "refractive index and optical absorption", "method": {"name": "r²SCAN by independent particles, moved to HSE06's gap, without excitons, local fields, phonons or spin–orbit coupling", "program": "dft", "known_error": "We have no test on magnets, and in our tests on 54 other crystals with direct gaps over 1.2 eV, it missed the refractive index measured below the gap by 3% on average."}, "notes": ["Spin–orbit coupling, which is left out, splits a partly filled f shell, and may change the gap and this spectrum markedly.", "The onsets share the error of HSE06's gap. We have no test on such magnets, and in our tests on four magnetic dioxides of actinides HSE06 missed the measured gap by 0.3 eV on average.", "Coordinates of k are in the reciprocal axes of the conventional cell.", "The remaining notes are on the crystal's structure and ground state.", "A partly filled 5f shell has several states in r²SCAN, and a calculation can end in one that is up to 0.1 eV per atom above the lowest, with another gap and another ranking of the magnetic orders. An order of the 5f electrons can distort a crystal far more here than it really does: in our tests it strained a cubic one by 3.5%.", "The ground state's moments on neptunium and plutonium are the spins alone, without the orbital moments that spin–orbit coupling brings. The real moments on neptunium and plutonium, and their order, may be quite different, or they may vanish.", "r²SCAN puts the filled 5f levels of neptunium and plutonium too high and the empty ones too low, so the real gap may be much wider than r²SCAN's, as it was by 1.5 to 2 eV in our tests of three dioxides.", "With spin–orbit coupling a gap in r²SCAN is usually too narrow, so it needn't be nearer the real one than the gap without.", "r²SCAN can choose the wrong magnetic order, or give one to a crystal that really has none."], "caution": "Some of these results are doubtful; see the notes after them.", "values": {"refractive_index_at_long_wavelengths": 2.34, "electronic_permittivity": 5.47, "refractive_index_at_589_nm": 2.98, "refractive_index_at_589_nm_by_polarisation": {"at 4° from a": 2.68, "nearly perpendicular to the ab plane": 3.11, "along b": 3.13}, "birefringence_at_long_wavelengths": 0.082, "birefringence_at_589_nm": 0.451, "abbe_number": null, "onset_of_direct_absorption_at_1_per_μm_eV": 2.04, "onset_above_band_gap_eV": 0.09, "onset_of_direct_absorption_at_10_per_μm_eV": 2.36, "direct_absorption_at_589_nm_per_μm": 4.3, "efficiency_of_an_ideal_solar_cell_0.5_μm_thick_by_direct_absorption_percent": 21.4}, "structure": {"cell": {"a": 8.534, "b": 12.081, "c": 7.392, "beta": 125.12}, "sites": [["K", "2a", 0, 0, 0], ["K", "2b", 0, 0.5, 0], ["K", "4f", 0.25, 0.25, 0.5], ["Np", "2c", 0, 0, 0.5], ["Pu", "2d", 0, 0.5, 0.5], ["Pu", "4e", 0.25, 0.25, 0], ["O", "4g", 0, 0.2425, 0], ["O", "4i", 0.2324, 0, 0.4826], ["O", "8j", 0.1214, 0.3715, 0.7579], ["O", "8j", 0.1285, 0.121, 0.7411]], "relaxed_in": "r²SCAN", "starting_structure": "a calculated one from the Alexandria database"}, "ground_state": {"method": "r²SCAN", "program": "dft", "energy_above_hull_meV_per_atom": 32, "magnetic_order": "ferrimagnetic"}, "notes_on_the_results": {"notes": ["Every transition is moved up by 1.13 eV, which makes the least direct gap 1.95 eV, as in HSE06. That is also its band gap. The calculated cell is nearly 4 copies of a smaller one, whose bands it folds together, so the least direct gap here may be an indirect gap of that smaller cell.", "The transition across r²SCAN's least direct gap, at the zone-boundary point k = (0, 1, 0.5) in this cell's folded zone, is forbidden or nearly so: its Kane energy 2|p|²/m is under 0.01 eV. The first transition at that point whose mean Kane energy is 1 eV or more lies 2.28 eV higher.", "The polarisations' onsets lie close together: their spread, from where one reaches 1 per μm to where all do, is 0.05 eV.", "Up to 9 eV, the mean ε₂, smoothed by 0.1 eV, has peaks of 4.3 at 2.6 eV, 3.9 at 4.5 eV and 5.6 at 6.5 eV.", "Light of 589 nm lies above the direct gap, so the index there is the real part of a complex one, which we haven't tested and which can change fast with the wavelength. The mean index rises by 0.0839 from 656 to 486 nm, for an Abbe number of 23.6, which doesn't count, since the crystal absorbs at or near those wavelengths.", "Sunlight (AM1.5G) offers 15.8 mA/cm² above the band gap of 1.95 eV, of which a film 500 nm thick on a mirror, with no reflection at its front, absorbs 14.2. With only the radiative loss of a perfect absorber with that gap, a film's efficiency would be 21.4%. That is as uncertain as the absorption near the edge.", "The shift exceeds the gap that it corrects, so the strength of the absorption near the edge is uncertain. Where that absorption is strong, the index is uncertain too, even at long wavelengths. In a magnet one shift for all transitions is crude, and those within an ion's own shell, which colour many such crystals, are missing. With Np and Pu, spin–orbit coupling could lower the edge by anything from almost nothing to about 1.2 eV, and no value from this spectrum is corrected for that. If p, d or f levels of Np and Pu form a band edge, spin–orbit coupling mixes them, which can brighten a weak or forbidden transition, though not one that parity forbids. r²SCAN misplaces the f levels of Np and Pu, so the transitions from or to them are unreliable.", "The remaining notes are on the crystal's structure and ground state.", "The crystal's relaxation began in space group Im-3m with 20 atoms in the primitive cell, and didn't keep that symmetry."]}, "run_times": {"this_property": ["HSE06 single point with band energies, 2 runs (20 atoms, 3×3×3 k-mesh, bands at 6 k-points, spin-polarised): 19 to 28 min each on 16 vCPUs (Intel Xeon).", "PBEsol+U single point, 2 runs (20 atoms, 8 k-points, spin-polarised): 34 to 56 s each on 4 vCPUs (Intel Xeon).", "PBEsol+U search for the lowest filling of the orbitals (20 atoms, 8 k-points, spin-polarised, light settings): 5.2 min on 4 vCPUs (Intel Xeon).", "r²SCAN single point with independent-particle optics, 2 runs (20 atoms, 108 k-points, spin-polarised): 2.5 min (1 k-point for the optics, 75 empty bands) and 14 min (113 empty bands, k·p interpolation between the k-points) on 16 vCPUs (Intel Xeon).", "Together these used 17 vCPU-hours."]}}